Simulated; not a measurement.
{"formula": "K2AgVS4", "space_group": "Fddd", "property": "relaxed structure and ground state", "method": {"name": "r²SCANh", "program": "dft", "in_general": "The crystal is relaxed with density functional theory in a plane-wave PAW code, using r²SCANh, a hybrid of r²SCAN with a tenth of exact exchange, with spin. DFT starts from a learned potential's guess (PET-MAD or PET-OMat) where that lies near the starting structure, and from the starting structure too where the guess goes far. A few collinear magnetic orders are tried wherever a moment survives, and the relaxation keeps the starting symmetry unless such an order lowers it. All this is at 0 K, for perfectly ordered crystals, without zero-point energy, spin–orbit coupling, a Hubbard U or long-range dispersion forces. Here r²SCAN relaxes each crystal first and searches its magnetic orders. r²SCANh then relaxes it again on a coarser k-mesh, and its energy is corrected to the usual mesh by the change that r²SCAN shows between the two. That leaves an error of about 2 meV per atom in an insulator, and up to 20 in a metal. Where both functionals give a crystal no moments and a gap of over 0.15 eV, and r²SCAN shows that the coarser mesh displaces its structure, that is corrected in the same way."}, "values": {"volume_Å3_per_atom": 26.33, "density_g_per_cm3": 2.88, "band_gap_eV": 2.23, "least_direct_gap_eV": 2.32, "magnetic_order": "none"}, "structure": {"origin_choice": 2, "cell": {"a": 5.813, "b": 13.023, "c": 22.255}, "sites": [["K", "16g", 0.125, 0.125, 0.4436], ["Ag", "8a", 0.125, 0.125, 0.125], ["V", "8b", 0.125, 0.125, 0.625], ["S", "32h", 0.0763, 0.2753, 0.9321]], "relaxed_in": "r²SCANh", "starting_structure": "a measured one from the Crystallography Open Database", "before_relaxation": {"space_group": "Fddd", "origin_choice": 2, "cell": {"a": 5.807, "b": 12.939, "c": 22.296}, "sites": [["K", "16g", 0.125, 0.125, 0.4442], ["Ag", "8a", 0.125, 0.125, 0.125], ["V", "8b", 0.125, 0.125, 0.625], ["S", "32h", 0.0781, 0.2739, 0.9324]]}}, "measured": ["Measured at an unlisted temperature: a = 5.807 Å, b = 12.939 Å and c = 22.296 Å (Bensch and Dürichen, Chemische Berichte, 1996; COD 1509426). The relaxed volume is 0.6% larger. In the measured cell, the relaxed fractional coordinates put every atom within 0.03 Å of its measured place."], "notes_on_the_results": {"notes": ["Relaxed K₂AgVS₄: space group Fddd, 16 atoms in the primitive cell, 26.33 Å³ per atom, 2.88 g/cm³", "Neighbours: K has 8 S at 3.27 to 3.75 Å. Ag has 4 S at 2.51 Å and 2 V at 2.91 Å [AgS₄ tetrahedron, angles 93 to 119°]. V has 4 S at 2.16 Å and 2 Ag at 2.91 Å [VS₄ tetrahedron, angles 106 to 114°]. S has 1 V at 2.16 Å, 1 Ag at 2.51 Å (V–S–Ag 76°) and 4 K at 3.27 to 3.75 Å. The shortest K–Ag distance is 3.88 Å and K–V 3.88 Å.", "Formation energy: −1.140 eV per atom, from bcc K (space group Im-3m), fcc Ag (space group Fm-3m), bcc V (space group Im-3m) and orthorhombic S₈ (space group Fddd).", "Magnetism: no moments.", "r²SCAN had relaxed the crystal to 26.32 Å³ per atom.", "Band gap (r²SCANh): 2.23 eV, indirect, from a point near k = (0.49, 0, 0) to Γ. The least direct gap is 2.32 eV, at a point near k = (0.49, 0, 0). On this structure r²SCAN's gap is 1.56 eV, and its least direct gap is 1.66 eV. Here k is in the reciprocal axes of the conventional cell."]}, "run_times": {"this_calculation": ["r²SCAN single point, 4 runs (16 atoms): from 7 s (15 k-points) to 21 s (120 k-points) on 4 vCPUs (AMD EPYC), summing to 59 s.", "r²SCAN relaxation (16 atoms, 20 k-points, 5 steps): 13 s on 4 vCPUs (AMD EPYC).", "r²SCANh relaxation (16 atoms, 15 k-points, 4 steps): 19 s on 16 vCPUs (AMD EPYC).", "r²SCAN single point with band energies (16 atoms, 20 k-points, bands at 43 k-points): 14 s on 16 vCPUs (Intel Xeon).", "r²SCAN single point with band energies, 2 runs (16 atoms, 20 k-points): 14 s (bands at 26 k-points) and 15 s (bands at 23 k-points) on 4 vCPUs (AMD EPYC).", "r²SCANh single point with band energies (16 atoms, 30 k-points, bands at 1 k-point): 26 s on 16 vCPUs (AMD EPYC).", "Together these used 22 vCPU-minutes."]}}